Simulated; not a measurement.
{"formula": "ZrAs2Se", "space_group": "P4mm", "property": "orbital make-up of the electronic states", "method": {"name": "r²SCAN+rVV10, with Löwdin's projections of the states", "program": "our DFT code", "known_error": "In our tests on 61 crystals, our DFT code and VASP agreed within 0.05 eV on a centre and 1 point on a share nine times in ten, but another choice of orbitals often changes a share by 10 to 60% of itself, and typically moves a centre by 0.1 eV, or by 0.3 for an early metal's d and 0.7 for a metal's p."}, "notes": ["Our DFT code projects the states on free atoms' orbitals, made orthogonal by Löwdin's method, and our own script averages over energy, so counts and shares are approximate.", "A shell's centre is the mean energy of the middle 80% of its filled states, over all its element's atoms, and its marks are the means around their 10% and 90% points. Its count includes its share of the bonds, so a formally empty shell has one too.", "Energies are from the Fermi level, and states are counted down to −17 eV. A shell may have gaps between its marks, so its centre is a mean and needn't be a level. Weight in a distant band can pull a mark far out, and the centre too.", "Densities of states are of both spins, and are converged to about 5%, except beside narrow peaks and in dips. Those at the Fermi level are averaged over about 0.1 eV, so beside a steep edge they take in its tail.", "The rest of the states lies in shells that aren't named, such as most elements' outer s, or in no orbital, as between the atoms. Most metals' empty p shells aren't projected on, so their neighbours' counts and shares take in part of that weight.", "These states are calculated without spin–orbit coupling, which would split Se 4p."], "values": {"filled_shells": {"Zr 4d": {"electrons_per_atom": 2.9, "centre_eV": null, "lower_mark_eV": null, "upper_mark_eV": -0.7}, "As 4s": {"electrons_per_atom": 1.7, "centre_eV": -10.61, "lower_mark_eV": -14.1, "upper_mark_eV": -3.3}, "As 4p": {"electrons_per_atom": 3.3, "centre_eV": null, "lower_mark_eV": null, "upper_mark_eV": -1.0}, "Se 4p": {"electrons_per_atom": 4.6, "centre_eV": -3.25, "lower_mark_eV": -4.9, "upper_mark_eV": -1.6}}, "states_at_the_fermi_level_per_eV_per_atom": 0.16, "mean_states_per_eV_per_atom_in_ranges_from_the_fermi_level": {"−1.5 to 0 eV": 0.44, "−0.3 to 0 eV": 0.19, "0 to 0.3 eV": 0.13, "0 to 1.5 eV": 0.25}, "shares_at_the_fermi_level_percent": {"As 4p": 48, "Zr 4d": 31, "As 4s": 11, "Se 4p": 6, "the rest": 4}, "states_at_the_fermi_level_per_eV_per_atom_of_its_element": {"Zr 4d": 0.2, "As 4s": 0.036, "As 4p": 0.16, "Se 4p": 0.036}}, "structure": {"cell": {"a": 3.632, "c": 6.881}, "sites": [["Zr", "1a", 0, 0, 0], ["As", "2c", 0.5, 0, 0.3236], ["Se", "1b", 0.5, 0.5, 0.8394]], "relaxed_in": "r²SCAN+rVV10", "starting_structure": "a calculated one from the Alexandria database"}, "ground_state": {"method": "r²SCAN+rVV10", "program": "our DFT code", "energy_above_hull_meV_per_atom": 127, "magnetic_order": "none"}, "notes_on_the_results": {"notes": ["Part of Zr 4d lies far down, among the s bands, which pull its lower mark down to −8.8 eV, and can pull its centre too, which comes out at −2.88 eV, so neither is given as a value.", "Part of As 4p lies far down, among the s bands, which pull its lower mark down to −9.4 eV, and can pull its centre too, which comes out at −3.55 eV, so neither is given as a value.", "Within 1.5 eV of the Fermi level the density of states, per eV and atom and averaged over about 0.1 eV, is highest (0.72) at the lower end of that range. Within 1.5 eV of the Fermi level it is lowest (0.12) at +0.25 eV.", "The remaining notes are on the crystal's structure and ground state.", "The crystal's relaxation began in space group Pm with 4 atoms in the primitive cell, and ended within 0.03 Å of the higher symmetry of space group P4mm."]}, "run_times": {"this_property": ["Our DFT code, r²SCAN+rVV10 single point with density of states (4 atoms, 500 k-points, 3,240-point k-mesh for the density of states): 39 s on 16 vCPUs (Intel Xeon)."]}}